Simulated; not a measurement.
{"formula": "NaGaO2", "space_group": "R-3m", "property": "Bader charges", "method": {"name": "r²SCAN, with Bader's analysis of the density", "program": "our DFT code", "known_error": "In our tests on over 100 crystals, our DFT code's and VASP's mean charges of an element differed by 0.01 e in the median, and by about 0.3 e at most, in perchlorates, where our DFT code's match a calculation with all the electrons."}, "notes": ["A Bader charge is not an oxidation state: in a salt it's usually smaller, and in an alloy it also counts how the atoms share the space.", "Our own script averages the atoms' charges, and gives any maximum of the density on a bond between two like atoms of a non-metal or metalloid to those atoms.", "The remaining notes are on the crystal's structure and ground state.", "The gap in r²SCAN is typically 20 to 30% too narrow, by our tests."], "values": {"mean_charges_e": {"Na": 0.86, "Ga": 1.95, "O": -1.4}, "mean_basin_volumes_Å3": {"Na": 7.5, "Ga": 7.2, "O": 13.1}}, "structure": {"cell": {"a": 2.977, "c": 15.946}, "sites": [["Na", "3a", 0, 0, 0], ["Ga", "3b", 0, 0, 0.5], ["O", "6c", 0, 0, 0.2328]], "relaxed_in": "r²SCAN", "starting_structure": "a calculated one from the Materials Cloud three-dimensional crystals database, as copied in the data set Massive Atomic Diversity"}, "ground_state": {"method": "r²SCAN", "program": "our DFT code", "energy_above_hull_meV_per_atom": 16, "magnetic_order": "none"}, "notes_on_the_results": {"notes": ["The remaining notes are on the crystal's structure and ground state.", "The crystal lies 16 meV per atom above another structure of this formula, a measured one (COD 1535667) in space group Pna2_1."]}, "run_times": {"this_property": ["Our DFT code, r²SCAN single point with Bader charges (4 atoms, 1,323 k-points): 4 s on 4 vCPUs (AMD EPYC)."]}}